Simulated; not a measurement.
{"formula": "CaLaZnAl", "space_group": "F-43m", "property": "plasma frequency and Fermi velocity", "method": {"name": "r²SCAN", "program": "The DFT code and BoltzTraP2 26.3.1", "known_error": "In our tests on 28 metals, its plasma frequencies missed the measured ones by 13% in the median and were mostly too high, most of all in the magnets Fe and FeSn, at 1.7 and 2.6 times the measured."}, "notes": ["BoltzTraP2 interpolated the bands from 455 irreducible k-points. The sums over the Fermi surface are at 300 K, without spin–orbit coupling. The plasma frequency is Drude's, unscreened. All electrons are taken to have one mean free path λ, which isn't calculated. Correlations that make electrons heavier are left out."], "structure": {"cell": {"a": 7.502}, "sites": [["Ca", "4a", 0, 0, 0], ["La", "4b", 0.5, 0.5, 0.5], ["Zn", "4c", 0.25, 0.25, 0.25], ["Al", "4d", 0.75, 0.75, 0.75]], "relaxed_in": "r²SCAN", "starting_structure": "a calculated one from the Alexandria database"}, "values": {"plasma_frequency_eV": 3.54, "rms_fermi_velocity_1e5_m_per_s": 5.51, "resistivity_times_mean_free_path_1e-16_ohm_m2": 23.0}, "ground_state": {"method": "r²SCAN", "program": "dft", "energy_above_hull_meV_per_atom": 40, "magnetic_order": "none"}, "notes_on_the_results": {"notes": ["On their own k-mesh, these sums have 0.42 states per eV and atom at the Fermi level."]}, "run_times": {"this_property": ["r²SCAN single point with band energies, 7 runs (4 atoms, 432 k-points): from 9 s (bands at 35 k-points) to 25 s (bands at 320 k-points) on 4 vCPUs (AMD EPYC), summing to 2.0 min.", "BoltzTraP2, band interpolation and Boltzmann transport, 4 runs (4 atoms): from 6 s (3 bands, 35 irreducible k-points) to 9 s (4 bands, 455 irreducible k-points) on 4 vCPUs (Intel Xeon), summing to 27 s.", "Together these used 9.9 vCPU-minutes."]}}